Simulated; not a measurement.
{"formula": "CaAlSiN3", "space_group": "Cc", "property": "relaxed structure and ground state", "method": {"name": "PBEsol", "program": "dft", "in_general": "The crystal is relaxed with density functional theory in a plane-wave PAW code, using PBEsol, a GGA functional, with spin. DFT starts from a learned potential's guess (PET-MAD or PET-OMat) where that lies near the starting structure, and from the starting structure too where the guess goes far. A few collinear magnetic orders are tried wherever a moment survives, and the relaxation keeps the starting symmetry unless such an order lowers it. All this is at 0 K, for perfectly ordered crystals, without zero-point energy, spin–orbit coupling, a Hubbard U or long-range dispersion forces.", "caveats": ["Al and Si are usually mixed on one site. Here they are ordered, in Cc."]}, "structure": {"cell": {"a": 9.861, "b": 5.651, "c": 5.032, "beta": 90.13}, "sites": [["Ca", "4a", 0, 0.1869, 0], ["Al", "4a", 0.176, 0.3399, 0.4672], ["Si", "4a", 0.3282, 0.1577, 0.9717], ["N", "4a", -0.0051, 0.2491, 0.5085], ["N", "4a", 0.2146, 0.3594, 0.1022], ["N", "4a", 0.2937, 0.1164, 0.6283]], "relaxed_in": "PBEsol", "starting_structure": "a guess, made by putting its elements into the structure of NaSi2N3 from the Materials Project", "before_relaxation": {"space_group": "Cc", "cell": {"a": 9.791, "b": 5.683, "c": 5.047, "beta": 90}, "sites": [["Ca", "4a", 0, 0.1641, 0], ["Al", "4a", 0.1707, 0.3461, 0.4715], ["Si", "4a", 0.3293, 0.1539, 0.9715], ["N", "4a", 0, 0.2733, 0.5141], ["N", "4a", 0.2191, 0.3747, 0.124], ["N", "4a", 0.2809, 0.1253, 0.624]]}}, "values": {"volume_Å3_per_atom": 11.68, "density_g_per_cm3": 3.25, "formation_energy_eV_per_atom": -1.417, "band_gap_eV": 3.31, "least_direct_gap_eV": 3.35, "magnetic_order": "none"}, "notes_on_the_results": {"notes": ["Relaxed CaAlSiN₃: space group Cc, 12 atoms in the primitive cell, 11.68 Å³ per atom, 3.25 g/cm³", "Neighbours: Ca has 5 N at 2.39 to 2.58 Å [1 more N at 3.19 Å]. Al has 4 N (2 at 1.87, 1 at 1.88 and 1 at 1.90 Å) [AlN₄ tetrahedron, angles 105 to 114°]. Si has 4 N (2 at 1.73, 1 at 1.77 and 1 at 1.78 Å) [SiN₄ tetrahedron, angles 106 to 114°]. N1 has 1 Si at 1.73 Å, 1 Al at 1.87 Å (Si–N–Al 144°) and 3 Ca (1 at 2.46, 1 at 2.50 and 1 at 2.58 Å). N2 has 1 Si at 1.73 Å, 2 Al at 1.87 and 1.88 Å and 1 Ca at 2.39 Å. N3 has 2 Si at 1.77 and 1.78 Å, 1 Al at 1.90 Å and 1 Ca at 2.41 Å. The shortest Ca–Al distance is 3.04 Å, Ca–Si 3.05 Å, Si–Si 3.08 Å, Al–Si 3.09 Å, Al–Al 3.10 Å and Ca–Ca 3.29 Å.", "Formation energy: −1.417 eV per atom, from fcc Ca (space group Fm-3m), fcc Al (space group Fm-3m), Si (space group Fd-3m) and N₂ molecules.", "Magnetism: no moments survive from a start with parallel spins.", "Band gap (PBEsol): 3.31 eV, indirect, from a point near k = (0, 0, 0.17) to Γ. At their nearest, the two edges' k-points lie 0.21 Å⁻¹ apart. The least direct gap is 3.35 eV, at Γ. Here k is in the reciprocal axes of the conventional cell."]}, "run_times": {"this_calculation": ["The learned potential PET-MAD, first guess at the structure, which DFT may not use (12 atoms): 11 s on 4 vCPUs (AMD EPYC).", "PBEsol single point, 2 runs (12 atoms): 7 s (72 k-points, spin-polarised) and 15 s (256 k-points) on 4 vCPUs (AMD EPYC).", "PBEsol relaxation (12 atoms, 72 k-points, 5 steps): 11 s on 4 vCPUs (AMD EPYC).", "PBEsol single point with band energies, 2 runs (12 atoms, 72 k-points): 6 s (bands at 15 k-points) and 16 s (bands at 122 k-points) on 4 vCPUs (AMD EPYC).", "Together these used 4.4 vCPU-minutes."]}}